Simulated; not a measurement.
{"formula": "LaP", "space_group": "Fm-3m", "property": "phonon spectrum", "method": {"name": "harmonic phonons by finite displacements in r²SCAN+rVV10", "program": "The DFT code for the forces and phonopy 4.13 for the interpolation, with our own scripts for the force constants and sums", "known_error": "In our tests on crystals that r²SCAN makes metals without moments, the entropy at 298 K was typically 2% from the measured one and at worst 13% too low (13 crystals), the highest optical frequency at Γ, without any longitudinal shift, typically 4% and at worst 14% (14), and the zone's boundary wasn't tested."}, "notes": ["The force constants are from frozen waves at 8 distinct wavevectors, on a superlattice that is at least 17 Å across.", "The electrons are smeared by 0.15 eV, which weakens any anomaly that comes from the Fermi surface.", "The sums over the modes are given whether or not the crystal survives to each temperature, and leave out anharmonicity, thermal expansion and the electrons' part.", "The k-points can move a metal's low modes far: in our tests a denser mesh raised one by half in one metal, and made a large imaginary one real in another.", "An instability that the Fermi surface causes between the calculated wavevectors could be missed, as could a weak one to a uniform strain.", "The Debye temperature is that of a Debye spectrum with the same mean frequency, and can lie far from the usual one, which rests on the sound waves.", "The dispersion's lines are in the reciprocal axes of the conventional cell, and run from Γ up to the wave that doubles the primitive cell. A point with * is interpolated, which is least sure for the lowest branches, and can make a real mode imaginary."], "caution": "Some of these results are doubtful; see the notes after them.", "structure": {"cell": {"a": 6.05}, "sites": [["La", "4a", 0, 0, 0], ["P", "4b", 0.5, 0.5, 0.5]], "relaxed_in": "r²SCAN+rVV10", "starting_structure": "a measured one from the Crystallography Open Database"}, "values": {"has_imaginary_modes": false, "highest_frequency_cm-1": 296, "optical_frequencies_at_gamma_cm-1": [163, 163, 163], "frequencies_at_zone_boundary_cm-1": {"X": [91, 91, 129, 183, 183, 225], "L": [97, 97, 171, 212, 212, 279]}, "dispersion_cm-1": {"(ζ, 0, 0)": {"ζ = 0": [0, 0, 0, 163, 163, 163], "ζ = 1/4*": [39, 39, 74, 178, 178, 224], "ζ = 1/2": [63, 63, 121, 187, 187, 265], "ζ = 3/4*": [83, 83, 135, 183, 183, 243], "ζ = 1": [91, 91, 129, 183, 183, 225]}, "(ζ, ζ, 0)": {"ζ = 0": [0, 0, 0, 163, 163, 163], "ζ = 1/4*": [55, 62, 95, 188, 192, 259], "ζ = 1/2": [91, 98, 147, 210, 211, 269], "ζ = 3/4*": [102, 118, 128, 201, 219, 237], "ζ = 1": [91, 91, 129, 183, 183, 225]}, "(ζ, ζ, ζ)": {"ζ = 0": [0, 0, 0, 163, 163, 163], "ζ = 1/8*": [40, 40, 62, 175, 175, 219], "ζ = 1/4": [71, 71, 113, 196, 196, 285], "ζ = 3/8*": [90, 90, 151, 208, 208, 294], "ζ = 1/2": [97, 97, 171, 212, 212, 279]}}, "density_of_states": {"bin_width_cm-1": 20, "percent_of_modes": [0, 0, 2, 5, 15, 14, 8, 6, 1, 9, 24, 3, 5, 7, 2]}, "mean_frequency_cm-1": 164, "mean_frequency_by_element_cm-1": {"La": 112, "P": 216}, "debye_temperature_of_the_mean_frequency_K": 315, "widest_gap_cm-1": 0, "zero_point_energy_meV_per_atom": 30.5, "vibrational_free_energy_meV_per_atom": {"50 K": 30, "100 K": 26, "200 K": 7, "298 K": -22, "600 K": -157, "1000 K": -395}, "vibrational_entropy_J_per_K_mol_atoms": {"50 K": 3.2, "100 K": 11.2, "200 K": 24.6, "298 K": 33.7, "600 K": 50.6, "1000 K": 63.2}, "isochoric_heat_capacity_J_per_K_mol_atoms": {"50 K": 7.1, "100 K": 16.0, "200 K": 22.0, "298 K": 23.5, "600 K": 24.6, "1000 K": 24.8}, "isochoric_specific_heat_at_298_K_J_per_g_K": 0.277, "mean_on_site_force_constant_N_per_m": {"La": 114, "P": 88}, "rms_displacement_along_one_axis_at_298_K_Å": {"La": 0.076, "P": 0.084}, "rms_displacement_along_one_axis_at_0_K_Å": {"La": 0.035, "P": 0.052}}, "measured": ["Measured: heat capacity 44.36 J/(mol K) (single crystal, 300 K, relaxation calorimetry).", "Measured: heat capacity 44.36 J/(mol K), or 22.18 J/(K·mol of atoms) (single crystal, 300 K, relaxation calorimetry)."], "ground_state": {"method": "r²SCAN+rVV10", "program": "dft", "energy_above_hull_meV_per_atom": 0, "magnetic_order": "none"}, "notes_on_the_results": {"notes": ["The zone's boundary is listed only where a wave doubles the cell. The softest mode there has 90% of its kinetic energy on La, and moves the atoms mostly across the wavevector. La moves furthest.", "The spectrum has no gap wider than 6 cm⁻¹.", "It's calculated as a metal, without LO–TO splitting, so if the real crystal has a gap, the top of each band of modes may be too low.", "The remaining notes are on the crystal's structure and ground state.", "The ground state's bands, in r²SCAN+rVV10, touch or overlap only slightly, and that functional can close a real gap."]}, "run_times": {"this_property": ["r²SCAN+rVV10 single point (2 atoms, 16×16×16 k-mesh): 10 s on 4 vCPUs (AMD EPYC).", "r²SCAN+rVV10 single point, 11 runs: from 16 s (2 atoms, 16×16×16 k-mesh) to 53 s (8 atoms, 1,024 k-points) on 16 vCPUs (AMD EPYC), summing to 6.6 min.", "phonopy, phonon spectrum and thermal properties from given force constants (2 atoms): 2 s on 4 vCPUs (AMD EPYC).", "phonopy, phonon density of states from given force constants (2 atoms): 2 s on 4 vCPUs (AMD EPYC).", "phonopy, phonon dispersion from given force constants (2 atoms): 1 s on 4 vCPUs (AMD EPYC).", "Together these used 1.8 vCPU-hours."]}}